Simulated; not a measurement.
{"formula": "RaCoCl4", "space_group": "I4_1/amd", "property": "band gap", "method": {"name": "HSE06, without phonons or spin–orbit coupling, but for the values that name the coupling", "program": "dft", "known_error": "In our tests on 44 magnetic insulators of 3d metals, HSE06 missed the measured gap, mostly an edge of absorption, by 0.7 eV on average, and was usually too wide."}, "notes": ["Excitations within a partly filled d shell can absorb light far below this gap.", "That is with the moments along c, and is only an estimate, since a magnet's band edges may be other states in the two methods.", "Coordinates of k are in the reciprocal axes of the conventional cell.", "The remaining notes are on the crystal's structure and ground state.", "Nearly all the compounds of Ra from which the hull is built are copies of like elements' compounds, so a missing competing phase is likelier than usual.", "r²SCAN+U+rVV10 can choose the wrong magnetic order, or give one to a crystal that really has none."], "values": {"band_gap_eV": 4.79, "gap_type": "indirect, but nearly direct", "valence_top_at": "zone-boundary point k = (0.5, 0.5, 0.5)", "conduction_bottom_at": "zone-boundary point k = (0.5, 0.5, 0)", "least_direct_gap_eV": 4.8, "least_direct_gap_at": "zone-boundary point k = (0.5, 0.5, 0.5)", "band_gap_with_spin_orbit_eV": 4.75, "sizes_of_the_largest_moments_within_atomic_spheres_μB": {"Co": 2.6}}, "structure": {"origin_choice": 2, "cell": {"a": 9.776, "c": 8.314}, "sites": [["Ra", "4a", 0, 0.75, 0.125], ["Co", "4b", 0, 0.25, 0.375], ["Cl", "16h", 0, 0.069, 0.2032]], "relaxed_in": "r²SCAN+U+rVV10 (U = 2.3 eV on Co)", "starting_structure": "a guess, made by putting other elements into another crystal's structure, with its cell estimated from like compounds, by learned potentials and a fit to DFT's volumes"}, "ground_state": {"method": "r²SCAN+U+rVV10", "program": "dft", "energy_above_hull_meV_per_atom": 67, "band_gap_eV": 3.76, "band_gap_with_spin_orbit_eV": 3.72, "magnetic_order": "antiferromagnetic"}, "notes_on_the_results": {"notes": ["The gap with spin–orbit coupling is HSE06's, less the 0.04 eV that the coupling takes from the gap in r²SCAN+U+rVV10 on this structure."]}, "run_times": {"this_property": ["HSE06 single point with band energies (12 atoms, 3×3×3 k-mesh, bands at 6 k-points, spin-polarised): 55 s on 32 vCPUs (Intel Xeon)."]}}